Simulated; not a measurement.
{"formula": "PtF4", "space_group": "P2/c", "property": "effective masses", "method": {"name": "r²SCAN+rVV10 without spin–orbit coupling or phonons, as the bare bands' conductivity masses, averaged over each edge's carriers at 300 K", "program": "The DFT code and BoltzTraP2 26.3.1"}, "notes": ["A carrier's mass is the harmonic mean over directions.", "The distance to the next band is the least at one k-point, among the states within 0.1 eV of the edge.", "Spin–orbit coupling on its heavy atoms can change the masses markedly.", "Values are capped at 50 mₑ. A heavier mass is only rough, and the interpolation's noise can make it far too light.", "Coordinates of k are in the reciprocal axes of the conventional cell.", "The remaining notes are on the crystal's structure and ground state.", "In our tests on compounds of Rh, Ir, Pd, Pt or Au with oxygen or a halogen, the gap in r²SCAN+rVV10 was typically 30 to 50% narrower than HSE06's, which may itself be too wide."], "caution": "Some of these results are doubtful; see the notes after them.", "values": {"electron_mass_mₑ": 7.3, "electron_masses_by_direction_mₑ": {"at 11° from c": 4.4, "along b": 8.0, "at 11° from the normal to the bc plane": 18}, "electron_density_of_states_mass_mₑ": 11, "effective_density_of_conduction_states_at_300_K_per_cm3": 8.8e+20, "conduction_bottom_at": "near k = (0.3, 0, −0.12)", "distance_to_the_next_conduction_band_eV": 0.31, "hole_mass_mₑ": 5.6, "hole_masses_by_direction_mₑ": {"along [101]": 3.6, "along b": 4.2, "at 8° from [10−1]": "over 50"}, "hole_density_of_states_mass_mₑ": 8.0, "effective_density_of_valence_states_at_300_K_per_cm3": 5.7e+20, "valence_top_at": "zone-boundary point k = (0.5, 0.5, 0)", "distance_to_the_next_valence_band_eV": 0.0}, "structure": {"cell": {"a": 4.831, "b": 5.434, "c": 5.453, "beta": 111.54}, "sites": [["Pt", "2e", 0, 0.1338, 0.25], ["F", "4g", 0.2374, 0.1225, 0.0232], ["F", "4g", 0.2411, 0.3633, 0.491]], "relaxed_in": "r²SCAN+rVV10", "starting_structure": "a calculated one from the Open Quantum Materials Database"}, "ground_state": {"method": "r²SCAN+rVV10", "program": "dft", "energy_above_hull_meV_per_atom": 70, "magnetic_order": "none"}, "notes_on_the_results": {"notes": ["Holes, whose edge lies at the zone-boundary point k = (0.5, 0.5, 0): 3.62 mₑ along [101], 4.15 along b and 55 at 8° from [10−1], with a harmonic mean of 5.61. Their density-of-states mass, with all bands and valleys, is 7.99 mₑ. At the edge's own wavevector, the next band lies 0.08 eV lower. Among the states within 0.1 eV of the edge, that vertical distance falls to zero.", "The gap of these bands, 1.89 eV, is well under HSE06's with spin–orbit coupling, 3.63, so their edges may be other states than the real ones, or have other shapes.", "The remaining notes are on the crystal's structure and ground state.", "The crystal lies 70 meV per atom above another structure of this formula, a measured one (COD 4030430) in space group Fdd2."], "on_the_method": {"known_error": "We have no test on bands as narrow as its electrons' and holes', whose masses depend strongly on the functional, and whose real carriers often hop as small polarons."}}, "run_times": {"this_property": ["r²SCAN+rVV10 single point with band energies, 5 runs (10 atoms, 72 k-points): from 6 s (bands at 125 k-points) to 9 s (bands at 320 k-points) on 16 vCPUs, summing to 37 s.", "r²SCAN+rVV10 single point with band energies (10 atoms, 72 k-points, bands at 1 k-point): 4 s on 4 vCPUs (AMD EPYC).", "BoltzTraP2, band interpolation and Boltzmann transport (10 atoms, 5 bands, 568 irreducible k-points): 9 s on 4 vCPUs (AMD EPYC).", "Together these used 11 vCPU-minutes."]}}